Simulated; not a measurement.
{"formula": "MgMnScS4", "space_group": "C2/c", "property": "altermagnetism and spin splitting", "method": {"name": "r²SCAN", "program": "dft", "known_error": "Its classing of a given order agreed with a second analysis for all 137 antiferromagnets in our tests, and r²SCAN overstated the largest splitting by 40% in the one metal that we set against photoemission (Yang et al., arXiv:2405.12575)."}, "notes": ["The remaining notes are on the crystal's structure and ground state.", "r²SCAN can choose the wrong magnetic order, or give one to a crystal that really has none."], "caution": "The crystal's structure or ground state is in some doubt; see the notes after the results.", "values": {"is_altermagnet": true, "largest_spin_moment_within_a_sphere_μB": 3.69, "wave_type": "d", "mean_splitting_in_the_top_1_eV_of_filled_states_eV": 0.036, "mean_splitting_in_the_bottom_1_eV_of_empty_states_eV": 0.052, "largest_splitting_in_those_filled_states_eV": 0.193, "is_clearly_below_other_sorts_of_order": true, "best_other_order_less_best_altermagnet_meV_per_magnetic_atom": 5.7}, "structure": {"cell": {"a": 10.226, "b": 10.247, "c": 7.491, "beta": 132.66}, "sites": [["Mg", "4e", 0, 0.3814, 0.25], ["Mn", "4c", 0.25, 0.25, 0], ["Sc", "4a", 0, 0, 0], ["S", "8f", 0.0131, 0.2482, 0.9916], ["S", "8f", 0.2349, 0.0164, 0.9706]], "relaxed_in": "r²SCAN", "starting_structure": "a calculated one from the Materials Project"}, "ground_state": {"method": "r²SCAN", "program": "dft", "energy_above_hull_meV_per_atom": 48, "magnetic_order": "antiferromagnetic"}, "notes_on_the_results": {"notes": ["In the calculated order, spins are opposed in all of the Mn–Mn pairs at 3.77 Å. The real crystal's pattern can be another.", "It is an altermagnet, of d-wave type. No translation or inversion takes one spin's atoms to the other's, but a twofold rotation does. So the two spins' bands are split, with a sign that changes across two surfaces through Γ. Of the orders that were searched, the best that isn't an altermagnet lies 9.8 meV per Mn higher. That compares the best order of each sort on the structure and k-points of the search's rougher runs, and so leaves out what each gains by relaxing. An order that alternates from cell to cell is no altermagnet. For each of the 5 distinct ways to double the cell, the one that is most like this order was also run, with no atom moved from this order's own relaxed structure. The lowest of those, which alternates across the (1 1 −1) planes, lies 5.7 meV per Mn higher. The energy that is given for the best other order counts the lowest of the doubled cells too.", "The splittings leave out spin–orbit coupling, and are between each band and the same band of the other spin at its k-point. A mean splitting is over a mesh of 251 k-points that is skewed to keep off the planes where symmetry allows no splitting. The largest splitting found in the top 1 eV of the filled states is 0.19 eV, between −1.12 and −0.93 eV from the valence top, at a point near k = (0.96, 0.16, −0.65). Bands are paired in order of energy, which understates a splitting where they cross. Here k is in the reciprocal axes of the conventional cell.", "Its class and wave type belong to the distorted crystal, and can be others in space group Imma, with which the relaxation began.", "The remaining notes are on the crystal's structure and ground state.", "The crystal's relaxation began in space group Imma with 14 atoms in the primitive cell, and didn't keep that symmetry.", "Against the structure on which the magnetic orders were first compared, the lowest one's relaxation strains the crystal by up to 4.0% and shifts atoms by up to 0.11 Å.", "Without a U, the gap in r²SCAN of a compound with moments on an open d shell can be several times too narrow."]}, "run_times": {"this_property": ["r²SCAN single point with band energies (14 atoms, 5×5×5 k-mesh, bands at 125 k-points, spin-polarised): 45 s on 16 vCPUs (AMD EPYC).", "r²SCAN single point, 6 runs (spin-polarised): from 16 s (14 atoms, 4×4×4 k-mesh) to 32 s (28 atoms, 32 k-points) on 16 vCPUs (AMD EPYC), summing to 2.2 min.", "Together these used 47 vCPU-minutes."]}}